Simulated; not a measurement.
{"formula": "Y4RhIr", "space_group": "C2/c", "property": "plasma frequency and Fermi velocity", "method": {"name": "r²SCAN", "program": "The DFT code and BoltzTraP2 26.3.1", "known_error": "In our tests on 28 metals, its plasma frequencies missed the measured ones by 13% in the median and were mostly too high, most of all in the magnets Fe and FeSn, at 1.7 and 2.6 times the measured."}, "notes": ["BoltzTraP2 interpolated the bands from 1499 irreducible k-points. The sums over the Fermi surface are at 300 K, without spin–orbit coupling. The plasma frequency is Drude's, unscreened. All electrons are taken to have one mean free path λ, which isn't calculated. Correlations that make electrons heavier are left out.", "These are the figures of the magnetic order that is given, and can change much with that order."], "caution": "The crystal's structure or ground state is in some doubt; see the notes after the results.", "values": {"plasma_frequency_eV": 2.14, "rms_fermi_velocity_1e5_m_per_s": 2.18, "resistivity_times_mean_free_path_1e-16_ohm_m2": 26.0, "lowest_plasma_frequency_eV": 1.65, "highest_plasma_frequency_eV": 2.69, "resistivity_times_mean_free_path_along_best_axis_1e-16_ohm_m2": 18.1, "resistivity_times_mean_free_path_along_worst_axis_1e-16_ohm_m2": 40.1, "spin_polarisation_of_current_percent": 4}, "structure": {"cell": {"a": 8.955, "b": 13.175, "c": 6.3, "beta": 125.45}, "sites": [["Y", "8f", 0.1354, 0.181, 0.1052], ["Y", "8f", 0.1955, 0.4378, 0.2644], ["Rh", "4e", 0, 0.9986, 0.25], ["Ir", "4e", 0, 0.6355, 0.25]], "relaxed_in": "r²SCAN", "starting_structure": "a calculated one from the Alexandria database"}, "ground_state": {"method": "r²SCAN", "program": "dft", "energy_above_hull_meV_per_atom": 45, "magnetic_order": "ferromagnetic", "kind_of_order_is_decided_in_this_method": false}, "notes_on_the_results": {"notes": ["The plasma frequency is 2.69 eV at 5° from the normal to the bc plane, 1.95 at 5° from c and 1.65 along b, with a root mean square of 2.14.", "The resistivity times λ is 18.1 × 10⁻¹⁶ Ω m² at 6° from the normal to the bc plane, 28.4 at 6° from c and 40.1 along b, with a harmonic mean of 26.0.", "The mean plasma frequency is 1.55 eV for the majority spin and 1.48 eV for the minority spin, which add in squares. In these sums the two spins have 0.49 and 0.44 states per eV and atom, with root-mean-square velocities of 2.17 and 2.19 × 10⁵ m/s. With one relaxation time, the current's spin polarisation is 4%, in favour of the majority spin.", "The remaining notes are on the crystal's structure and ground state.", "The magnetic order is undecided, since the lowest states are too close to rank with confidence. DFT often gives a metal weak moments that the real one lacks, so this one's may not be real."]}, "run_times": {"this_property": ["r²SCAN single point with band energies, 9 runs (12 atoms, 320 k-points, spin-polarised): from 49 s (bands at 77 k-points) to 3.4 min (bands at 320 k-points) on 16 vCPUs (Intel Xeon), summing to 18 min.", "BoltzTraP2, band interpolation and Boltzmann transport, 4 runs (12 atoms, 18 bands): from 3 s (77 irreducible k-points) to 11 s (1,499 irreducible k-points) on 4 vCPUs (Intel Xeon), summing to 23 s.", "Together these used 4.7 vCPU-hours."]}}